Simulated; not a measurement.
{"fragment": "CNC(CH2)NC", "formula": "C4H2N2", "covered_by": "CN*, 4 in the cell, or 3.9 a nm²", "face": "Ru(0001)", "about": "Part of a network of reactions for the thermal atomic layer deposition of Ru on itself. The slab was cut from the crystal at rev-vdW-DF2's lattice (a = 2.711, c = 4.276 Å), and is 6.4 Å thick, with its lowest 50% of atoms held. In rev-vdW-DF2's tests of this slab with Cl, CO and an adatom, a finer k-mesh than the energies' moved an energy of adsorption by up to 0.01 eV (0.5%), a wider cell (where the site was the same) by 0.01 eV (0.6%), and more held layers by 0.07 eV (3.3%), where the percentages are of those energies' mean size.", "method": "Plane-wave PAW DFT in our DFT code. rev-vdW-DF2 made the structures and vibrations, from starts that learned potentials proposed, and r²SCAN+rVV10, optB88-vdW and RPBE are single points on those structures. optB88-vdW is close kin to rev-vdW-DF2, so their agreement shows little. RPBE has no dispersion, so it binds large fragments too weakly, to the slab and to each other. A star marks what is adsorbed. Energies are electronic, with no zero-point energy unless they say so. PET-MAD ran with D3 dispersion. The slab is Ru64, with its lowest 32 atoms held, in a cell of 1.02 nm² by 22.5 Å, with a dipole correction. Its k-mesh is 2×2 shifted for structures and 3×3 shifted for energies, which are extrapolated from a Gaussian smearing of 0.2 eV. Each energy had a search for lower electronic states. rev-vdW-DF2's also tested for a magnet, and the other methods have spin only where it found one. In a bond or a structure the slab's atoms are marked (s) and the layer's (l), and z is from the slab's highest atom under the layer alone. Atoms count as bonded within 1.22 times the sum of their covalent radii plus 0.1 Å, and hollows of different stacking aren't told apart. Wavenumbers are with the slab held still, so by the reduced mass the stretch of a bond to one of its atoms is too low, by up to about half where that atom is much the lighter. The layer is held still too, so the stretch of a heavy atom's bond to one of its light atoms can be several times too low. The layer's copies are spectators, and whatever the equation names is added to them. Every structure has that same count, which stay whole on the slab but are arranged anew, and its energy is taken against the layer alone, as its own search arranged it, which needn't be the lowest way. What is added can squeeze the spectators into the rest of a small cell, which can cost more than on a wide face at this coverage. Only a metal atom that is added, bare or in a complex, may bond to spectators, and not if one of its ligands is their like. Any other bond to one counts as another species, and so as another step. Whether such a layer would form, or last at a process's temperature, isn't tested here.", "the_layer_alone_in_rev-vdW-DF2": {"copies_by_their_bonds": {"C to 3 Ru; N to 2 Ru": 4}}, "known_errors": ["Against 9 binding energies of H, O and small molecules on Ru, Rh and Ir, derived from measurements, the mean absolute error was 0.33 eV (29% of the mean size) in rev-vdW-DF2, 0.49 (43%) in r²SCAN+rVV10, 0.33 (29%) in optB88-vdW and 0.29 (25%) in RPBE. In rev-vdW-DF2, all of them were too strong. RPBE's error is mostly that of NH₃ and two alkanes, which it binds too weakly or not at all. In rev-vdW-DF2, 7 differences between them of over 0.2 eV (0.61 on average) were 25% off, and 100% had the right sign. So rev-vdW-DF2 missed our pass mark (0.2 eV and 25%, with differences under 50% off and 85% right in sign). Trends between faces are barely tested. No measured case had a halogen, a precursor or a large ligand, or was on Mo or a compound.", "That check is of clean faces. Among spectators only two values were checked, water's binding among O on Ru and CO's barrier to burning among O on Rh (with 0.44 of a layer, against the measured 0.5), and the mean absolute error was 0.18 eV (20% of the mean size) in rev-vdW-DF2, 0.33 (37%) in r²SCAN+rVV10, 0.18 (21%) in optB88-vdW and 0.27 (30%) in RPBE. These are too few for a pass.", "A lower arrangement may exist. A fragment that is no step's reactant has seldom had such a start.", "Of 161 random states and tops on covered faces, a search twice as long from another seed found one lower by over 0.1 eV for 29 (18%), by 1.12 eV at most, and only a higher one for 25. It found one for 1 of the 2 that had none.", "In 14 random cases with no spin in the narrower cells, VASP's r²SCAN+rVV10 gave the saddles' heights over their two ends within 0.008 eV of this program's on average (1.0% of their mean size), and 0.04 eV at worst."], "search": "The learned potential PET-MAD relaxed 56 starts, and then 32 changes to the lowest. Another learned potential relaxed the lowest again. DFT relaxed 5 of the proposed structures.", "reaction": "4 CH4(g) + 2 NH3(g) → CNC(CH2)NC* + 10 H2(g)", "its_energy_eV": {"covered": {"rev-vdW-DF2": 5.84, "r²SCAN+rVV10": 6.52, "optB88-vdW": 5.84, "RPBE": 8.15, "range": "2.31 eV, 35% of their mean size (0.68 eV without RPBE)", "signs": "agree"}, "clean": {"rev-vdW-DF2": 5.25, "r²SCAN+rVV10": 5.84, "optB88-vdW": 5.37, "RPBE": 7.41}}, "rise_from_the_clean_face_eV": {"rev-vdW-DF2": 0.59, "r²SCAN+rVV10": 0.68, "optB88-vdW": 0.47, "RPBE": 0.74, "range": "0.27 eV, 44% of their mean size (0.21 eV without RPBE)", "signs": "agree"}, "in_rev-vdW-DF2": {"bonded": "C to 3 Ru (×2); N to 1 Ru (×2); C to 1 Ru", "bonded_on_the_clean_face": "C to 3 Ru (×2); N to 1 Ru (×2); C to 1 Ru", "bonds_to_the_slab_Å": {"C1–Ru(s)": [2.0, 2.02, 2.1], "N2–Ru(s)": [2.15], "C4–Ru(s)": [2.25], "N7–Ru(s)": [2.16], "C8–Ru(s)": [1.99, 2.03, 2.08]}, "own_bonds_Å": {"C1–N2": 1.35, "N2–C3": 1.4, "C3–C4": 1.45, "C4–H5": 1.09, "C4–H6": 1.09, "C3–N7": 1.4, "N7–C8": 1.35}, "bader_charge_e": -1.13, "bader_charges_e": {"C1": 0.07, "N2": -1.02, "C3": 0.72, "C4": -0.13, "H5": 0.08, "H6": 0.08, "N7": -1.02, "C8": 0.09}, "work_function_eV": {"the_layer_alone": 6.03, "with_it": 6.06}, "wavenumbers_cm-1": "185 239 296 317 391 412 448 506 516 555 608 616 695 713 810 926 943 1158 1189 1240 1249 1399 3024 3113", "to_the_nearest_spectators_Å": ["H6–C(l) 2.68", "C8–C(l) 2.99", "H5–C(l) 3.13"], "structure_Å": "C1 0.00 0.00 1.28; N2 -1.02 -0.51 2.01; C3 -2.22 0.20 2.10; C4 -3.46 -0.54 2.23; H5 -3.35 -1.55 2.64; H6 -4.28 0.04 2.66; N7 -2.26 1.59 2.03; C8 -1.33 2.23 1.30; Ru(s) -1.34 -0.86 -0.09; Ru(s) 1.40 -0.82 0.07; Ru(s) 0.08 1.57 0.06; Ru(s) -3.98 -0.79 0.06; Ru(s) -2.74 1.57 -0.07; Ru(s) -1.30 3.92 0.18; C(l) -6.65 0.44 1.49; C(l) -0.82 5.15 1.65; C(l) -2.68 -4.38 1.47"}, "run_times": ["a search for a fragment's layers with the learned potential PET-MAD (92 atoms): 2,597 s on 16 vCPUs (AMD EPYC).", "anneals by molecular dynamics, and relaxations with a learned potential, and not DFT (72 atoms): 76 s on one shared H100.", "relaxations with a learned potential, and not DFT, 2 runs (72 to 80 atoms): 1 to 2 s each on one shared H100.", "rev-vdW-DF2 relaxation of a slab in our DFT code, 10 runs (72 to 80 atoms): 41 to 395 s each on 16 vCPUs (AMD EPYC, Intel Xeon).", "rev-vdW-DF2 single point on a slab in our DFT code, with a search for lower electronic states, 3 runs (72 to 80 atoms): 35 to 565 s each on 16 vCPUs (AMD EPYC, Intel Xeon).", "a search for a fragment's poses with the learned potential PET-MAD (72 atoms): 233 s on 16 vCPUs (AMD EPYC).", "a search for a fragment's poses among spectators with the learned potential PET-MAD (80 atoms): 342 s on 16 vCPUs (AMD EPYC).", "r²SCAN+rVV10 single point on a slab in our DFT code, with a search for lower electronic states, 2 runs (72 to 80 atoms): 113 to 242 s each on 16 vCPUs (AMD EPYC).", "optB88-vdW single point on a slab in our DFT code, with a search for lower electronic states, 2 runs (72 to 80 atoms): 48 to 60 s each on 16 vCPUs (AMD EPYC).", "RPBE single point on a slab in our DFT code, with a search for lower electronic states, 2 runs (72 to 80 atoms): 32 to 73 s each on 16 vCPUs (AMD EPYC, Intel Xeon).", "rev-vdW-DF2 force constants of an adsorbate by finite differences in our DFT code, 2 runs (80 atoms): 329 to 640 s each on 16 vCPUs (AMD EPYC, Intel Xeon)."]}